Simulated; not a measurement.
{"formula": "Cs4Fe3F10", "space_group": "Cmce", "property": "band gap", "method": {"name": "HSE06, without phonons or spin–orbit coupling", "program": "dft", "known_error": "In our tests on 44 magnetic insulators of 3d metals, HSE06 missed the measured gap, mostly an edge of absorption, by 0.7 eV on average, and was usually too wide."}, "notes": ["Excitations within a partly filled d shell can absorb light far below this gap.", "Coordinates of k are in the reciprocal axes of the conventional cell.", "The remaining notes are on the crystal's structure and ground state.", "r²SCAN+U can choose the wrong magnetic order, or give one to a crystal that really has none."], "values": {"band_gap_eV": 3.78, "gap_type": "direct", "valence_top_at": "Γ", "conduction_bottom_at": "Γ", "least_direct_gap_eV": 3.78, "sizes_of_the_largest_moments_within_atomic_spheres_μB": {"Fe": 3.47}}, "structure": {"cell": {"a": 6.27, "b": 14.471, "c": 14.219}, "sites": [["Cs", "8f", 0, 0.0385, 0.3613], ["Cs", "8f", 0, 0.2446, 0.1053], ["Fe", "4a", 0, 0, 0], ["Fe", "8f", 0, 0.1252, 0.8468], ["F", "8e", 0.25, 0.3787, 0.25], ["F", "8f", 0, 0.019, 0.1486], ["F", "8f", 0, 0.2423, 0.366], ["F", "16g", 0.2167, 0.101, 0.9657]], "relaxed_in": "r²SCAN+U (U = 2.5 eV on Fe)", "starting_structure": "a measured one from the Crystallography Open Database"}, "ground_state": {"method": "r²SCAN+U", "program": "dft", "energy_above_hull_meV_per_atom": 8, "band_gap_eV": 3.13, "magnetic_order": "antiferromagnetic"}, "notes_on_the_results": {"notes": ["The valence bands are as high at the zone-boundary point k = (0.5, 0.5, 0.5), to within 0.01 eV."]}, "run_times": {"this_property": ["HSE06 single point with band energies (34 atoms, 12 k-points, bands at 4 k-points, spin-polarised): 88 s on 32 vCPUs (AMD EPYC)."]}}